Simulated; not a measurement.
{"formula": "Nd3CoGaS7", "space_group": "P6_3", "property": "refractive index and optical absorption", "method": {"name": "r²SCAN by independent particles, moved to HSE06's gap, without excitons, local fields, phonons or spin–orbit coupling", "program": "our DFT code", "known_error": "We have no test on magnets or with 4f electrons held in the core, and in our tests on 54 other crystals with direct gaps over 1.2 eV, it missed the refractive index measured below the gap by 3% on average."}, "notes": ["HSE06 can open a false gap in a magnetic chalcogenide, pnictide or intermetallic compound of V, Cr, Fe, Co or Ni that is really a metal, or make a real gap far too wide: in one of our tests three times the measured one.", "The onsets share the error of HSE06's gap. In our tests on 44 magnetic insulators of 3d metals, HSE06 missed the measured gap, mostly an edge of absorption, by 0.7 eV on average, and was usually too wide.", "The remaining notes are on the crystal's structure and ground state.", "Nd is calculated as trivalent, with its 4f electrons held in the core, so their moment and levels are left out. Its PAW file is pslibrary's, regenerated with an added f projector that was set by agreement with VASP.", "r²SCAN can choose the wrong magnetic order, or give one to a crystal that really has none."], "caution": "Some of these results are doubtful; see the notes after them.", "structure": {"cell": {"a": 9.908, "c": 6.2}, "sites": [["Nd", "6c", 0.1545, 0.3762, 0], ["Co", "2a", 0, 0, 0.1854], ["Ga", "2b", "1/3", "2/3", 0.5765], ["S", "2b", "1/3", "2/3", 0.2148], ["S", "6c", 0.0972, 0.2301, 0.4192], ["S", "6c", 0.0922, 0.5697, 0.7244]], "relaxed_in": "r²SCAN", "starting_structure": "a calculated one from the Materials Project"}, "values": {"refractive_index_at_long_wavelengths": 2.51, "electronic_permittivity": 6.29, "refractive_index_at_589_nm": 2.74, "refractive_index_at_589_nm_by_polarisation": {"across c": 2.64, "along c": 2.94}, "birefringence_at_long_wavelengths": 0.077, "birefringence_at_589_nm": 0.329, "abbe_number": null, "onset_of_direct_absorption_at_1_per_μm_eV": 2.22, "onset_above_band_gap_eV": 0.18, "onset_of_direct_absorption_at_10_per_μm_eV": 3.45, "direct_absorption_at_589_nm_per_μm": 0.63, "efficiency_of_an_ideal_solar_cell_0.5_μm_thick_by_direct_absorption_percent": 17.1}, "ground_state": {"method": "r²SCAN", "program": "our DFT code", "energy_above_hull_meV_per_atom": 11, "magnetic_order_without_4f_moments": "antiferromagnetic", "kind_of_order_is_decided_in_this_method": false}, "notes_on_the_results": {"notes": ["Every transition is moved up by 1.23 eV, which makes the least direct gap 2.04 eV, as in HSE06. That is also its band gap.", "The transition across r²SCAN's least direct gap is forbidden or nearly so: its Kane energy 2|p|²/m is under 0.01 eV. The first transition at that point whose mean Kane energy is 1 eV or more lies 2.79 eV higher.", "Some polarisation reaches 1 per μm at 2.08 eV, and at 3.09 eV all of them do, a spread of 1.01 eV. By axis, it is first reached at 2.39 eV across c and 2.21 eV along c. In between, the strongest absorption falls back to 0.51 per μm, at 2.20 eV.", "Up to 9 eV, the mean ε₂, smoothed, has peaks of 1.3 at 2.4 eV, 1.2 at 3.5 eV and 10 at 7.0 eV.", "Light of 589 nm lies above the direct gap, so the index there is the real part of a complex one, which we haven't tested and which can change fast with the wavelength. The mean index doesn't rise from 656 nm to 486, where it is 2.65 and 2.63, so it has no Abbe number.", "Sunlight (AM1.5G) offers 13.8 mA/cm² above the band gap of 2.04 eV, of which a film 500 nm thick on a mirror, with no reflection at its front, absorbs 10.8. With only the radiative loss of a perfect absorber with that gap, a film's efficiency would be 17.1%. That is as uncertain as the absorption near the edge.", "The shift exceeds the gap that it corrects, so the strength of the absorption near the edge is uncertain. Where that absorption is strong, the index is uncertain too, even at long wavelengths. In a magnet one shift for all transitions is crude, and those within an ion's own shell, which colour many such crystals, are missing. Its magnetic order, with its orbitals, has less symmetry than the given structure, and so adds to any difference between polarisations. Domains, or warmth, would average that part out. The 4f electrons of Nd are held in the core, so every transition from or to them is missing, and the real crystal can absorb light below these onsets.", "The order of its spins splits polarisations that the given structure makes alike, so the spread of the onsets is unsure, and the birefringence may owe something to that order.", "The remaining notes are on the crystal's structure and ground state.", "In its magnetic order, a distortion shifts atoms by up to 0.02 Å, which is averaged out in the structure that is given.", "Without a U, the gap in r²SCAN of a compound with moments on an open d shell can be several times too narrow."]}, "run_times": {"this_property": ["Our DFT code, HSE06 single point with band energies (48 atoms, 6 k-points, bands at 6 k-points, spin-polarised): 74 min on 32 vCPUs (AMD EPYC).", "Our DFT code, r²SCAN single point with independent-particle optics, with its SCF unconverged, 2 runs (48 atoms, 48 k-points, spin-polarised): 32 min (1 k-point for the optics, 148 empty bands) and 42 min (277 empty bands) on 16 vCPUs (AMD EPYC).", "Our DFT code, r²SCAN single point with independent-particle optics (48 atoms, 48 k-points, 277 empty bands, spin-polarised): 1.9 h on 32 vCPUs (AMD EPYC).", "Our DFT code, r²SCAN single point with independent-particle optics (48 atoms, 48 k-points, 1 k-point for the optics, 148 empty bands, spin-polarised): 28 min on 16 vCPUs (AMD EPYC).", "Together these used 128 vCPU-hours."]}}